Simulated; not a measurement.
{"formula": "CaCo2O4", "space_group": "Cmcm", "property": "effective masses", "method": {"name": "r²SCAN+U without spin–orbit coupling or phonons, as the bare bands' conductivity masses, averaged over each edge's carriers at 300 K", "program": "The DFT code and BoltzTraP2 26.3.1"}, "notes": ["A carrier's mass is the harmonic mean over directions.", "The distance to the next band is the least at one k-point, among the states within 0.1 eV of the edge.", "The moments are held in their order, which a real crystal may have lost at 300 K. Another order, even of nearly the same energy, can halve or double a heavy mass.", "Values are capped at 50 mₑ. A heavier mass is only rough, and the interpolation's noise can make it far too light.", "These masses can depend strongly on the U, and with the same U two codes differed by a quarter in one of our tests. Real carriers in such a crystal may hop as small polarons, which are left out.", "The remaining notes are on the crystal's structure and ground state.", "In our tests on oxides, the gap in r²SCAN with a U missed measured ones by 0.5 eV on average, and was about as often too wide as too narrow.", "r²SCAN+U can choose the wrong magnetic order, or give one to a crystal that really has none."], "caution": "Some of these results are doubtful; see the notes after them.", "structure": {"cell": {"a": 3.077, "b": 9.785, "c": 9.667}, "sites": [["Ca", "4c", 0, 0.1076, 0.25], ["Co", "8f", 0, 0.3648, 0.0678], ["O", "4a", 0, 0, 0], ["O", "4c", 0, 0.4294, 0.25], ["O", "8f", 0, 0.2744, 0.6075]], "relaxed_in": "r²SCAN+U (U = 2.3 eV on Co)", "starting_structure": "a calculated one from the Materials Project"}, "values": {"electron_mass_mₑ": 18, "electron_masses_by_direction_mₑ": {"along a": 7.8, "along c": 36, "along b": "over 50"}, "electron_density_of_states_mass_mₑ": 23, "effective_density_of_conduction_states_at_300_K_per_cm3": 2.7e+21, "distance_to_the_next_conduction_band_of_its_spin_eV": 0.0, "hole_mass_mₑ": 2.4, "hole_masses_by_direction_mₑ": {"along b": 2.2, "along c": 2.3, "along a": 2.8}, "hole_density_of_states_mass_mₑ": 4.8, "effective_density_of_valence_states_at_300_K_per_cm3": 2.7e+20, "distance_to_the_next_valence_band_of_its_spin_eV": 0.0}, "ground_state": {"method": "r²SCAN+U", "program": "dft", "energy_above_hull_meV_per_atom": 106, "magnetic_order": "antiferromagnetic", "kind_of_order_is_decided_in_this_method": false}, "notes_on_the_results": {"notes": ["Electrons: 7.80 mₑ along a, 35.7 along c and 100 along b, with a harmonic mean of 18.1. Their density-of-states mass, with all bands and valleys, is 22.8 mₑ. Two bands of one spin meet at the edge, to within 5 meV.", "Two bands of one spin meet at the valence top, to within 5 meV.", "The gap of these bands, 1.58 eV, is well under HSE06's, 2.76, but HSE06 can overstate the gaps of such compounds, so either may be the nearer.", "The magnetic cell is twice as large as the crystal's primitive cell. That folds the bands, so the next band can be the same one, brought from another wavevector.", "The remaining notes are on the crystal's structure and ground state.", "The crystal lies 106 meV per atom above another structure of this formula, one from the Materials Project in space group Pmmn.", "Another structure of this formula, one from the Materials Project in space group Pnma, lies 67 meV per atom below the crystal."], "on_the_method": {"known_error": "We have no test on magnets or on bands as narrow as its electrons', whose masses depend strongly on the functional and the U, and whose real carriers often hop as small polarons."}}, "run_times": {"this_property": ["r²SCAN+U single point with band energies, 5 runs (28 atoms, 126 k-points, spin-polarised): from 44 s (bands at 40 k-points) to 3.2 min (bands at 257 k-points) on 16 vCPUs (Intel Xeon), summing to 11 min.", "BoltzTraP2, band interpolation and Boltzmann transport (28 atoms, 26 bands, 496 irreducible k-points): 12 s on 4 vCPUs (Intel Xeon).", "Together these used 3.0 vCPU-hours."]}}